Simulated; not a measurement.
{"formula": "MgSiO3", "space_group": "Pbcn", "property": "orbital make-up of the electronic states", "method": {"name": "r²SCAN, with Löwdin's projections of the states", "program": "our DFT code", "known_error": "In our tests on 61 crystals, our DFT code and VASP agreed within 0.05 eV on a centre and 1 point on a share nine times in ten, but another choice of orbitals often changes a share by 10 to 60% of itself, and typically moves a centre by 0.1 eV, or by 0.3 for an early metal's d and 0.7 for a metal's p."}, "notes": ["Our DFT code projects the states on free atoms' orbitals, made orthogonal by Löwdin's method, and our own script averages over energy, so counts and shares are approximate.", "A shell's centre is the mean energy of the middle 80% of its filled states, over all its element's atoms, and its marks are the means around their 10% and 90% points. Its count includes its share of the bonds, so a formally empty shell has one too.", "What a shell has below the lowest energy that is counted, as in the 2s bands of N, O and F, is left out, so its count can be short.", "Energies are from the valence-band top, and states are counted down to −12 eV. A shell may have gaps between its marks, so its centre is a mean and needn't be a level. Weight in a distant band can pull a mark far out, and the centre too.", "The shares of the highest filled and the lowest empty state are means over any states that are degenerate with them. Those within 0.3 eV can differ, since a flatter band nearby can outweigh that state.", "The remaining notes are on the crystal's structure and ground state.", "A real form can lie above another if it is made at high pressure or temperature. DFT can also misrank two forms, as r²SCAN puts rutile above anatase, and hcp Co above bcc.", "The gap in r²SCAN is typically 20 to 30% too narrow, by our tests."], "caution": "Some of these results are doubtful; see the notes after them.", "values": {"filled_shells": {"Si 3p": {"electrons_per_atom": 0.9, "centre_eV": -4.36, "lower_mark_eV": -6.8, "upper_mark_eV": -1.8}, "O 2p": {"electrons_per_atom": 5.3, "centre_eV": -2.57, "lower_mark_eV": -5.8, "upper_mark_eV": -0.6}}, "shares_within_0.3_eV_of_the_valence_band_top_percent": {"O 2p": 97, "Si 3p": 1, "the rest": 2}, "shares_within_0.3_eV_of_the_conduction_band_bottom_percent": {"O 2p": 2, "Si 3p": 1, "the rest": 96}, "shares_of_the_highest_filled_state_percent": {"O 2p": 98, "Si 3p": 1, "the rest": 1}, "shares_of_the_lowest_empty_state_percent": {"Si 3p": 1, "the rest": 99}}, "structure": {"cell": {"a": 9.264, "b": 8.727, "c": 5.318}, "sites": [["Mg", "4c", 0, 0.0962, 0.25], ["Mg", "4c", 0, 0.7372, 0.25], ["Si", "8d", 0.2078, 0.4088, 0.0662], ["O", "8d", 0.1181, 0.0939, 0.5783], ["O", "8d", 0.123, 0.2502, 0.0696], ["O", "8d", 0.1505, 0.5247, 0.2899]], "relaxed_in": "r²SCAN", "starting_structure": "a calculated one from the Materials Project"}, "ground_state": {"method": "r²SCAN", "program": "our DFT code", "energy_above_hull_meV_per_atom": 6, "magnetic_order": "none"}, "notes_on_the_results": {"notes": ["The rest of the states lies in shells that aren't named, such as most elements' outer s, or in no orbital, as between the atoms. At the conduction-band bottom it is so large that the named shells are a poor description. Most metals' empty p shells aren't projected on, so their neighbours' counts and shares take in part of that weight.", "The remaining notes are on the crystal's structure and ground state.", "The crystal's relaxation moved far from the starting structure.", "The crystal lies 6 meV per atom above another structure of this formula, a measured one (COD 1548551) in space group P2_1/c."]}, "run_times": {"this_property": ["Our DFT code, r²SCAN single point with density of states (40 atoms, 45 k-points, 462-point k-mesh for the density of states): 62 s on 16 vCPUs (Intel Xeon)."]}}